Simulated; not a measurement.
{"formula": "C13H11ClO4", "space_group": "P-1", "property": "refractive index and optical absorption", "method": {"name": "r²SCAN+rVV10 by independent particles, moved to HSE06's gap, without excitons, local fields, phonons or spin–orbit coupling", "program": "dft", "known_error": "In our tests on three crystals of molecules or rare-gas atoms the refractive index was 6 to 9% too high, partly because their relaxed cells are denser than the measured ones."}, "notes": ["Local fields, which are strong in a molecule or a molecular ion, would lower the index most along its bonds, and can halve the birefringence, though they hardly changed a carbonate's.", "The onsets rest on HSE06's gap, which is too narrow in such crystals, and leave out excitons, which lower a real edge and so take back much of that error, or reverse it. In our two tests, that gap lay 0.3 and 0.4 eV above the measured edge of absorption.", "Coordinates of k are in the reciprocal axes of the conventional cell.", "The remaining notes are on the crystal's structure and ground state.", "In a crystal of molecules, the gap in r²SCAN+rVV10 was typically 35 to 45% narrower than by G₀W₀ in our tests."], "values": {"refractive_index_at_long_wavelengths": 1.8, "electronic_permittivity": 3.25, "refractive_index_at_589_nm": 1.88, "refractive_index_at_589_nm_by_polarisation": {"at 29° from a": 1.61, "at 38° from b": 1.85, "at 46° from c": 2.13}, "birefringence_at_long_wavelengths": 0.41, "birefringence_at_589_nm": 0.522, "abbe_number": 13, "onset_of_direct_absorption_at_1_per_μm_eV": 3.52, "onset_above_band_gap_eV": 0.33, "onset_of_direct_absorption_at_10_per_μm_eV": 3.53, "direct_absorption_at_589_nm_per_μm": 0, "efficiency_of_an_ideal_solar_cell_0.5_μm_thick_by_direct_absorption_percent": 1.0}, "structure": {"cell": {"a": 3.948, "b": 10.6, "c": 13.647, "alpha": 96.12, "beta": 93.31, "gamma": 98.14}, "sites": [["C", "2i", 0.013, 0.1788, 0.1849], ["C", "2i", 0.0287, 0.7175, 0.9614], ["C", "2i", 0.0173, 0.7732, 0.2296], ["C", "2i", 0.0632, 0.1805, 0.0858], ["C", "2i", 0.0923, 0.7923, 0.4879], ["C", "2i", 0.0861, 0.8178, 0.5983], ["C", "2i", 0.1216, 0.8015, 0.1302], ["C", "2i", 0.13, 0.7231, 0.7616], ["C", "2i", 0.1684, 0.6188, 0.9122], ["C", "2i", 0.1882, 0.7165, 0.658], ["C", "2i", 0.2192, 0.6232, 0.8128], ["C", "2i", 0.3269, 0.6162, 0.6147], ["C", "2i", 0.4284, 0.5178, 0.6699], ["H", "2i", 0.004, 0.8714, 0.454], ["H", "2i", 0.0804, 0.2958, 0.5397], ["H", "2i", 0.065, 0.8611, 0.2802], ["H", "2i", 0.0875, 0.1, 0.2212], ["H", "2i", 0.1639, 0.1603, 0.3817], ["H", "2i", 0.1797, 0.106, 0.0459], ["H", "2i", 0.1694, 0.7036, 0.2567], ["H", "2i", 0.2509, 0.2694, 0.7732], ["H", "2i", 0.2391, 0.5401, 0.9493], ["H", "2i", 0.3477, 0.7821, 0.465], ["H", "2i", 0.3689, 0.6052, 0.5367], ["O", "2i", 0.0384, 0.2931, 0.9413], ["O", "2i", 0.3245, 0.8899, 0.1115], ["O", "2i", 0.365, 0.5254, 0.7681], ["O", "2i", 0.4312, 0.5714, 0.3623], ["Cl", "2i", 0.3685, 0.9691, 0.6413]], "relaxed_in": "r²SCAN+rVV10", "starting_structure": "a measured one from the Crystallography Open Database"}, "ground_state": {"method": "r²SCAN+rVV10", "program": "dft", "energy_above_hull_meV_per_atom": 222, "magnetic_order": "none"}, "notes_on_the_results": {"notes": ["Every transition is moved up by 0.69 eV, which makes the least direct gap 3.52 eV, as in HSE06. The band gap in HSE06 is 3.19 eV, and without phonons nothing is absorbed between the two.", "The transition across r²SCAN+rVV10's least direct gap, at the zone-boundary point k = (0, 0.5, 0), is allowed: its Kane energy 2|p|²/m is 1.53 eV, as a mean over polarisations. That is summed over the 2 transitions within about 0.03 eV of the lowest. Another strong transition lies only 0.14 eV higher, and isn't counted.", "Some polarisation reaches 1 per μm at 3.52 eV, and each has done so by 3.98 eV. But they don't all reach it at once until 5.01 eV.", "Up to 11 eV, the mean ε₂, smoothed by 0.1 eV, has 5 peaks, of which the lowest in energy and the most prominent are 3.6 at 3.8 eV, 0.85 at 4.5 eV, 3.2 at 5.5 eV and 4.2 at 5.9 eV.", "Sunlight (AM1.5G) offers 1.1 mA/cm² above the band gap of 3.19 eV, of which a film 500 nm thick on a mirror, with no reflection at its front, absorbs 0.4 by direct transitions. With only the radiative loss of a perfect absorber with that gap, a film's efficiency would be 1.0%. With so indirect a gap a real film also absorbs with a phonon's help, as silicon does, and could be far more efficient.", "The remaining notes are on the crystal's structure and ground state.", "Its volume ends 6% smaller than in the measured structure from which it began. The calculation leaves out thermal and zero-point expansion."]}, "run_times": {"this_property": ["HSE06 single point with band energies (58 atoms, 20 k-points, bands at 4 k-points): 62 s on 32 vCPUs (Intel Xeon).", "r²SCAN+rVV10 single point with independent-particle optics (58 atoms, 32 k-points, 232 bands, k·p interpolation between the k-points): 91 s on 16 vCPUs (Intel Xeon).", "r²SCAN+rVV10 single point with independent-particle optics (58 atoms, 32 k-points, 1 k-point for the optics, 81 empty bands): 48 s on 16 vCPUs (Intel Xeon).", "Together these used 70 vCPU-minutes."]}}